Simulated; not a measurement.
{"property": "formation energy and charge levels of a defect in a 2D semiconductor or insulator", "host": "monolayer InSe (GaSe type)", "formula": "InSe", "defect": "vanadium (V) on a site of Se", "symbol": "V_Se", "series": ["Atoms on a site of Se, in monolayer InSe, with what is put in changing", "Monolayers with V on the site of an anion, with the host changing"], "method": "Plane-wave PAW DFT in our DFT code, on a free-standing monolayer that repeats only in its plane, with no symmetry and no vibrations. r²SCAN+rVV10 made 131 rough relaxations in a cell of 36 sites at one k-point, from different sites, remade bonds, random moves and net spins, and from the lowest neutral shapes among 120 relaxations in a learned potential. The search had no starts from the learned potential PET-MAD. In 3,051 other cases its starts gave a neutral form over 0.1 eV (4% of a typical gap) below the other first starts' in 1.0%, and such a form of another defect in 2.4%. That test covered only neutral states. r²SCAN+rVV10 relaxed the lowest few at each charge in the main cell of 144 sites at Γ, and HSE06, which has no dispersion here, relaxed the lowest few of those, and each charge's shape at the next. r²SCAN+rVV10 also tried HSE06's lowest. rev-vdW-DF2 relaxed only r²SCAN+rVV10's lowest, or failing that HSE06's. Each of these three functionals has its own lattice, which is held. Forces were brought under 0.025 eV/Å. The charges from −2 to +2 were tried. The screened hybrid is a single point on HSE06's structure. It is r²SCAN with a share of exact exchange that follows the sheet's calculated screening, from 14% at short range to 100% at long range. Spin–orbit coupling is only in the values that name it, which are single points with any moment along the normal. Each listed charge's lowest state in the main cell was tested by our DFT code's search for lower electronic states. A charged cell is corrected to a lone defect by our own form of the dielectric-slab correction (after Komsa and others, Phys. Rev. X 4, 031044), with r²SCAN+rVV10's static polarisabilities and the far atoms' potentials.", "lab_check_and_known_error": "This kind missed its lab check for levels, sites and ionisation energies, and passed it for the type of doping. The levels were measured by tunnelling in Mo and W dichalcogenides on substrates, while these sheets are free, and are themselves uncertain by 0.1 to 0.35 eV. With spin–orbit shifts added, HSE06's one-electron levels missed 21 measured depths by 0.30 eV on average (14% of the gap, against a mark of 10%), mostly by being shallower, and ordered 87% of clearly different pairs rightly. Its charge transition levels missed 12 by 0.29 eV (15%), the screened hybrid's by 0.27 (14%), and both ordered only 55% rightly. HSE06 had the measured type of doping in 24 of 26 cases, and the site, shape or spin in 10 of 14, some of them measured on thicker crystals, and two hosts' ionisation energies missed by 3% on average. Before doubtful measurements were set aside those were 25 of 29, 10 of 15 and, for three hosts, 6%. No formation energy was checked against a measurement. In r²SCAN+rVV10, and mostly in Mo and W dichalcogenides, a cell about twice as large moved formation energies and levels by 0.02 eV on average (under 1% of the mean energy or gap), though a shallow carrier's can move by 0.2. In that functional VASP repeated 49 formation energies to 0.02 eV on average (0.7% of their mean size), and 99 levels to under 0.01 eV (0.3% of the gap). In 59 cases from across this kind, a search with three times the starts found an HSE06 state that was over 0.1 eV lower (4% of a typical gap) at 10 of 195 charges, by up to 0.85 eV, though at none in a Mo or W dichalcogenide.", "definitions": "A defect counts as named while its guests stay near their sites and no other atom leaves its own by most of a bond. Other defects of the same atoms, such as swaps, weren't searched in full. Charge transition levels are thermodynamic, between the lowest shapes and spins found at each charge, and include the weakly screened energy of charging a sheet in vacuum. Of the band gaps, only the screened hybrid's and G₀W₀'s have that energy too, so a level just beyond another method's edge (a negative depth) can be inside a free sheet's gap. The screened hybrid's depths can be a few tenths of an eV too large, as its gap is mostly wider than G₀W₀'s and lacks spin–orbit coupling. A substrate or a dielectric would narrow the gap, and make donors and acceptors shallower. A carrier spreads over the cell if its mean weight on the outer half of the atoms is over 60% of that on all. A charge that is only such a carrier isn't counted, and a method that doesn't hold a charge has no value for its levels. A defect that is positive at mid-gap acts as a donor, and one that is negative as an acceptor, while a neutral one may still be a deep trap. There two charges are given where a level lies within 0.1 eV, and a neutral defect's spread carrier counts as given up. The screening length is 2π times the in-plane polarisability. One-electron levels are Kohn–Sham eigenvalues above that method's valence band, aligned by the far atoms with no charge correction. They're among the ten bands on either side of the last filled one, less those that spread over the cell. Without spin or spin–orbit coupling each holds two electrons. HSE06's solid reservoirs have r²SCAN+rVV10's cells, which are scaled to its own minimum unless they hold layers, chains or molecules. In a limit that is rich in one of the host's elements, the monolayer sets the other's, and no further compound is considered. A method in which the monolayer is unstable against its elements has no such limits. Heights count from the bent sheet, and nearest atoms are in Å from the defect's middle, with z along the normal. Moments are Hirshfeld's. A small v is a vacancy.", "notes": ["HSE06 suits metals poorly, so its formation energies that rest on metallic vanadium are less sure, though the levels don't rest on that. In HSE06, r²SCAN+rVV10 and rev-vdW-DF2 that metal has a cohesion of about 3.5, 4.9 and 5.6 eV an atom.", "In HSE06 the level to the charge +2 lies well inside the valence band, and isn't listed.", "At the charge -2, HSE06 didn't hold a further electron at the defect, though a run held it with the same atoms as another defect.", "In HSE06 the charge -1 is stable over less than 0.15 eV, which is within the method's error."], "host_values": {"lattice_constants_Å": {"HSE06": [4.039], "r²SCAN+rVV10": [4.007], "rev-vdW-DF2": [4.049]}, "bonds_in_HSE06_Å": {"In–Se": [2.65], "In–In": [2.8]}, "band_gap_eV": {"HSE06": 2.27, "screened hybrid": 3.18, "r²SCAN+rVV10": 2.07, "rev-vdW-DF2": 1.46, "r²SCAN+rVV10 with spin–orbit coupling": 2.05, "G₀W₀ from r²SCAN, on HSE06's structure": 3.02}, "valence_band_from_the_vacuum_eV": {"HSE06": -6.43, "screened hybrid": -6.95, "r²SCAN+rVV10": -6.27, "rev-vdW-DF2": -6.16, "r²SCAN+rVV10 with spin–orbit coupling": -6.24}, "static_screening_length_in_r²SCAN+rVV10_Å": 40.1, "carriers_trapped_by_the_perfect_sheet": {"about": "In the same cells and methods, the sheet with no defect was searched for a pair of holes or of electrons that traps itself, from joined atoms and broken bonds, and in HSE06 for a single carrier, from a few distortions. A positive depth means that they are lower trapped than in the band, and a negative one that the state is metastable. No barrier to trapping was calculated, and none of this was checked against a measurement.", "states": [{"carriers": "a hole", "structure_in_HSE06": "No bond is made or broken. The largest moment is 0.09 μB, on Se.", "transition": "(+1/0)", "above_the_valence_band_eV": {"HSE06": -0.24, "screened hybrid": 0.2}}, {"carriers": "two holes", "structure_in_HSE06": "One In lies 1.09 Å outwards from a site of In, with 3 Se at 2.52 Å. One In lies 1.09 Å outwards from a site of In, with 3 Se at 2.52 Å. Those two sites are 2.80 Å apart, one above the other.", "transition": "(+2/0)", "above_the_valence_band_eV": {"HSE06": -0.41, "screened hybrid": -0.05, "r²SCAN+rVV10": -0.74}}]}, "formation_energy_eV_per_formula_unit": {"HSE06": -1.29, "r²SCAN+rVV10": -1.2, "rev-vdW-DF2": -0.89}}, "formation_energy_when_neutral_eV": {"from non-magnetic bcc V and solid Se (P3_121)": {"HSE06": 3.64, "r²SCAN+rVV10": 4.43, "rev-vdW-DF2": 4.61}, "on the two limits": "They are lower bounds, since a guest's own compounds with the host's elements may form first, which can raise them by several eV.", "In-rich, with V from non-magnetic bcc V": {"HSE06": 2.35, "r²SCAN+rVV10": 3.23, "rev-vdW-DF2": 3.72}, "Se-rich, with V from non-magnetic bcc V": {"HSE06": 3.64, "r²SCAN+rVV10": 4.43, "rev-vdW-DF2": 4.61}}, "charge_with_the_Fermi_level_at_mid_gap": {"HSE06": "0", "screened hybrid": "0", "r²SCAN+rVV10": "0", "rev-vdW-DF2": "0"}, "charges_stable_within_the_gap": {"HSE06": [1, 0, -1], "screened hybrid": [1, 0, -1]}, "charge_transition_levels": [{"transition": "(+1/0)", "from_the_vacuum_eV": {"HSE06": -5.47, "screened hybrid": -5.57, "r²SCAN+rVV10": -5.56, "rev-vdW-DF2": -5.68, "r²SCAN+rVV10 with spin–orbit coupling": -5.56}, "above_the_valence_band_eV": {"HSE06": 0.97, "screened hybrid": 1.38, "r²SCAN+rVV10": 0.71, "rev-vdW-DF2": 0.48, "r²SCAN+rVV10 with spin–orbit coupling": 0.68}, "below_the_conduction_band_eV": {"HSE06": 1.3, "screened hybrid": 1.8, "r²SCAN+rVV10": 1.36, "rev-vdW-DF2": 0.99, "r²SCAN+rVV10 with spin–orbit coupling": 1.37}}, {"transition": "(0/-1)", "from_the_vacuum_eV": {"HSE06": -4.24, "screened hybrid": -4.3, "r²SCAN+rVV10": -4.33, "rev-vdW-DF2": -4.55, "r²SCAN+rVV10 with spin–orbit coupling": -4.33}, "above_the_valence_band_eV": {"HSE06": 2.2, "screened hybrid": 2.64, "r²SCAN+rVV10": 1.94, "rev-vdW-DF2": 1.6, "r²SCAN+rVV10 with spin–orbit coupling": 1.91}, "below_the_conduction_band_eV": {"HSE06": 0.07, "screened hybrid": 0.54, "r²SCAN+rVV10": 0.14, "rev-vdW-DF2": -0.14, "r²SCAN+rVV10 with spin–orbit coupling": 0.14}}], "agreement_of_the_methods": "HSE06, r²SCAN+rVV10 and rev-vdW-DF2 agree on the sign of the formation energy from the elements, and span 0.97 eV, or 21% of the largest. HSE06, screened hybrid, r²SCAN+rVV10 and rev-vdW-DF2 agree on its charge at mid-gap. From the vacuum, the 4 functionals' (+1/0) levels span 0.21 eV, or 9% of HSE06's gap. From the vacuum, the 4 functionals' (0/-1) levels span 0.31 eV, or 14% of HSE06's gap.", "states": [{"charge": 1, "method": "HSE06", "net_spin_μB": 4, "structure": "One V lies 0.47 Å beyond the sheet's outer plane of atoms, in a hollow, with 2 Se at 2.66 Å and 2 In at 2.84 and 2.88 Å. A site of Se is empty, and around it In–In is 3.21, 3.72 and 4.11 Å, against 4.04 Å in the perfect sheet. Of the host's atoms, these have drawn together: In–In from 4.04 to 3.21 Å. The sheet bends by 0.2 Å across the cell.", "largest_moments_μB": ["V 3.35", "In 0.21", "In 0.10", "Se 0.09", "Se 0.06"], "Bader_charges_e": ["V +0.82"], "one_electron_levels_in_the_gap_eV": {"HSE06": ["0.25: up, filled, 36% on In, 33% on Se, 31% on V", "2.21: up, empty, 44% on In, 44% on Se, 11% on V", "0.22: down, filled, 48% on In, 45% on Se, 6% on V", "1.68: down, empty, 57% on In, 30% on Se, 13% on V", "2.22: down, empty, 54% on In, 37% on Se, 9% on V"], "r²SCAN+rVV10 with spin–orbit coupling": ["0.04: filled", "0.11: filled", "0.18: filled", "0.43: filled", "1.24: empty", "1.44: empty", "1.84: empty", "1.95: empty", "1.99: empty"]}, "charge_correction_eV": 0.71, "nearest_atoms": ["V 0.62 -0.43 2.95", "In -2.17 1.44 1.38", "In 1.01 1.75 1.11", "Se 3.08 0.43 2.47", "Se 1.31 -2.97 2.53", "In -0.73 -1.97 0.97", "In 3.41 -1.92 1.25", "Se -4.40 0.43 2.54", "Se -2.54 3.83 2.56", "Se -2.57 -3.04 2.51", "Se 1.37 3.93 2.55"], "next_states_found": [{"higher_by_eV": {"HSE06": 0.2}, "net_spin_μB": 2, "structure": "One V lies 0.37 Å beyond the sheet's outer plane of atoms, with 2 Se at 2.55 Å and 3 In at 2.81 (×2) and 3.46 Å. A site of Se is empty, and around it In–In is 3.33 (×2) and 4.08 Å, against 4.04 Å in the perfect sheet. The sheet bends by 0.2 Å across the cell."}, {"higher_by_eV": {"HSE06": 0.21}, "net_spin_μB": 4, "structure": "One V lies 0.45 Å outwards and 1.28 Å sideways from a site of Se, with 2 Se at 2.75 and 2.79 Å and 3 In at 2.76, 3.12 and 3.21 Å. Of the host's atoms, these have drawn together: In–In from 4.04 to 3.22 Å. The sheet bends by 0.3 Å across the cell."}]}, {"charge": 0, "method": "HSE06", "net_spin_μB": 3, "structure": "One V lies 0.25 Å beyond the sheet's outer plane of atoms, in a hollow, with 2 Se at 2.64 and 2.69 Å and 4 In at 2.74, 2.79, 3.22 and 3.54 Å. A site of Se is empty, and around it In–In is 3.11, 3.25 and 4.29 Å, against 4.04 Å in the perfect sheet. Of the host's atoms, these have drawn together: In–In from 4.04 to 3.11 Å and In–In from 4.04 to 3.25 Å. The sheet bends by 0.2 Å across the cell.", "largest_moments_μB": ["V 3.06", "Se 0.07"], "Bader_charges_e": ["V +0.86"], "one_electron_levels_in_the_gap_eV": {"HSE06": ["0.27: up, filled, 47% on Se, 37% on In, 16% on V", "0.40: up, filled, 41% on V, 34% on In, 25% on Se", "0.30: down, filled, 52% on Se, 44% on In, 5% on V", "0.97: down, filled, 55% on In, 31% on Se, 14% on V"], "r²SCAN+rVV10 with spin–orbit coupling": ["0.03: filled", "0.09: filled", "0.23: filled", "0.30: filled", "0.46: filled", "0.72: filled", "0.85: filled", "1.69: empty", "2.00: empty"]}, "nearest_atoms": ["V 0.60 -0.37 2.77", "In -1.92 1.17 1.51", "Se 3.12 0.39 2.50", "Se 1.28 -2.96 2.57", "In 1.09 1.88 1.19", "In -0.94 -1.90 1.10", "In 3.37 -1.97 1.27", "Se -4.36 0.32 2.58", "Se -2.47 3.70 2.59"], "next_states_found": [{"higher_by_eV": {"HSE06": 0.32}, "net_spin_μB": 5, "structure": "One V lies 0.31 Å outwards and 1.08 Å sideways from a site of Se, with 3 In at 2.70 and 2.91 (×2) Å and 2 Se at 2.93 Å. Around a taken site of Se, In–In has closed from 4.04 to 3.35 Å. The sheet bends by 0.2 Å across the cell."}, {"higher_by_eV": {"HSE06": 0.34}, "net_spin_μB": 5, "structure": "One V lies 0.21 Å outwards and 1.25 Å sideways from a site of Se, with 3 In at 2.76 (×2) and 3.04 Å and 2 Se at 2.83 Å. Around a taken site of Se, In–In has closed from 4.04 to 3.43 Å (×2). The sheet bends by 0.2 Å across the cell."}]}, {"charge": -1, "method": "HSE06", "net_spin_μB": 4, "structure": "One V lies 0.12 Å outwards and 1.39 Å sideways from a site of Se, with 4 In at 2.70 (×2), 2.96 and 3.44 Å and 2 Se at 2.74 Å. Of the host's atoms, these have drawn together: In–In from 4.04 to 3.11 Å (×2).", "largest_moments_μB": ["V 3.40", "In 0.11", "In 0.11", "Se 0.09", "Se 0.09", "In 0.08"], "Bader_charges_e": ["V +0.69"], "one_electron_levels_in_the_gap_eV": {"HSE06": ["0.10: up, filled, 65% on Se, 34% on In", "0.37: up, filled, 50% on Se, 35% on In, 15% on V", "0.60 (×2): up, filled, 52% on V, 25% on Se, 23% on In", "0.77: up, filled, 81% on V, 11% on Se, 8% on In", "1.09: up, filled, 58% on V, 24% on In, 18% on Se", "1.13: up, filled, 62% on V, 24% on In, 14% on Se", "0.09 (×2): down, filled, 64% on Se, 36% on In", "0.52: down, filled, 48% on Se, 47% on In, 5% on V", "1.22: down, filled, 58% on In, 32% on Se, 11% on V"], "r²SCAN+rVV10 with spin–orbit coupling": ["0.06: filled", "0.10 (×2): filled", "0.40: filled", "0.50: filled", "0.66: filled", "0.98: filled", "1.11: filled", "1.24: filled", "1.39: filled", "1.49: filled"]}, "charge_correction_eV": 0.66, "nearest_atoms": ["V 0.00 0.69 2.70", "In 0.00 -2.08 1.65", "In -2.17 0.10 1.20", "In 2.17 0.10 1.20", "Se -1.95 2.62 2.62", "Se 1.95 2.62 2.62", "In 0.00 3.85 1.32", "Se 1.96 -3.98 2.64", "Se -1.96 -3.98 2.64"], "next_states_found": [{"higher_by_eV": {"HSE06": 0.15}, "net_spin_μB": 2, "structure": "One V lies 0.33 Å outwards and 1.36 Å sideways from a site of Se, with 3 In at 2.70, 2.74 and 2.98 Å and 2 Se at 2.73 and 2.77 Å. Around a taken site of Se, In–In has closed from 4.04 to 3.30 Å. Of the host's atoms, these have drawn together: In–In from 4.04 to 3.20 Å. The sheet bends by 0.2 Å across the cell. Its moments are opposed (a broken-symmetry state), so this isn't a true gap between multiplets."}]}], "lowest_neutral_shapes_of_the_search": [{"method": "r²SCAN+rVV10, roughly, in the small cell", "above_the_lowest_eV": 0.0, "net_spin_μB": 3, "structure": "One V lies 0.29 Å beyond the sheet's outer plane of atoms, in a hollow, with 2 Se at 2.63 and 2.69 Å and 4 In at 2.76 (×2), 3.16 and 3.52 Å. A site of Se is empty, and around it In–In is 3.06, 3.19 and 4.20 Å, against 4.01 Å in the perfect sheet. Of the host's atoms, these have drawn together: In–In from 4.01 to 3.06 Å and In–In from 4.01 to 3.19 Å."}, {"method": "r²SCAN+rVV10, roughly, in the small cell", "above_the_lowest_eV": 0.33, "net_spin_μB": 5, "structure": "One V lies 0.26 Å outwards and 1.14 Å sideways from a site of Se, with 3 In at 2.70 and 2.90 (×2) Å and 2 Se at 2.82 and 2.92 Å. Of the host's atoms, these have drawn together: In–In from 4.01 to 3.23 Å. The sheet bends by 0.2 Å across the cell."}, {"method": "r²SCAN+rVV10, roughly, in the small cell", "above_the_lowest_eV": 0.33, "net_spin_μB": 3, "structure": "One V lies 0.33 Å outwards and 1.23 Å sideways from a site of Se, with 2 Se at 2.69 and 2.79 Å and 3 In at 2.77, 2.84 and 2.89 Å. Around a taken site of Se, In–In has closed from 4.01 to 3.34 Å. The sheet bends by 0.2 Å across the cell."}, {"method": "r²SCAN+rVV10, roughly, in the small cell", "above_the_lowest_eV": 0.38, "net_spin_μB": 5, "structure": "One V lies 0.29 Å outwards and 1.20 Å sideways from a site of Se, with 3 In at 2.74, 2.78 and 3.02 Å and 2 Se at 2.76 and 3.00 Å. Around a taken site of Se, In–In has closed from 4.01 to 3.41 Å and In–In has closed from 4.01 to 3.42 Å."}], "run_times": ["r²SCAN+rVV10 single point in our DFT code (36 atoms): 12 s on 4 vCPUs (AMD EPYC).", "r²SCAN+rVV10 rough relaxations of the search, up to eight in turn, in our DFT code, 28 runs (36 atoms): 170 to 3,604 s each on 4 vCPUs (AMD EPYC 9755).", "relaxations with a learned potential, and not DFT (36 atoms): 9 s on one shared H100.", "r²SCAN+rVV10 single point in our DFT code, 6 runs (144 atoms): 79 to 813 s each on 16 vCPUs (AMD EPYC, AMD EPYC 9755).", "r²SCAN+rVV10 relaxation in our DFT code, 17 runs (144 atoms): 650 to 2,417 s each on 16 vCPUs (AMD EPYC 9755).", "HSE06 single point in our DFT code (144 atoms): 15 s on one H200.", "HSE06 relaxation in our DFT code, 25 runs (144 atoms): 26 to 83 s each on one H100.", "HSE06 search for a lower electronic state in our DFT code, 4 runs (144 atoms): 83 to 111 s each on one H100.", "r²SCAN+rVV10 search for a lower electronic state in our DFT code, 5 runs (144 atoms): 1,241 to 1,611 s each on 16 vCPUs (AMD EPYC 9755).", "screened hybrid single point in our DFT code (144 atoms): 53 s on one H200.", "screened hybrid single point with a search for a lower electronic state in our DFT code, 4 runs (144 atoms): 228 to 307 s each on one H100.", "rev-vdW-DF2 single point in our DFT code (144 atoms): 48 s on 16 vCPUs (AMD EPYC).", "rev-vdW-DF2 relaxation with a search for a lower electronic state in our DFT code, 4 runs (144 atoms): 819 to 1,092 s each on 16 vCPUs (AMD EPYC 9755).", "r²SCAN+rVV10 spin–orbit single point in our DFT code (144 atoms): 18 s on one H200.", "r²SCAN+rVV10 spin–orbit single point with a search for a lower electronic state in our DFT code, 4 runs (144 atoms): 74 to 117 s each on one H100."]}